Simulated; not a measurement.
{"formula": "Ca2MgPd4As3", "space_group": "P-4m2", "property": "optical response and colour of a metal", "method": {"name": "r²SCAN", "program": "dft", "known_error": "In our tests on 21 metals, its reflectance near 633 nm missed the measured one by 4 percentage points in the median, but by 19 to 28 in copper, TiN and AuAl₂, and in an earlier test by 38 in VN."}, "notes": ["The spectrum is that of independent particles, without local fields or spin–orbit coupling. The free electrons' damping isn't calculated, but taken as 0.1 eV. The transitions between bands are smeared by 0.1 eV, and their lifetimes, which would smooth peaks and dips, are left out.", "A reflectance is a flat surface's at normal incidence, and the colour is that of its mirror reflection in daylight. They and ε are means over polarisations. The film is free-standing and has that mean ε, and the sunlight is AM1.5G. The sphere is far smaller than the wavelength, and a value for a range is a mean over photon energy.", "The lowest plasmon is taken as the first energy at which ε₁ rises through zero with an ε₂ under 2, or under 5 if that zero is sharp. The strongest peak of energy loss can lie far higher. Over 8 eV ε₁ often grazes zero, so the plasmon can be many eV wide, and another zero could have counted. Its energy hasn't been tested against measurement."], "values": {"unscreened_plasma_energy_of_free_electrons_eV": 3.68, "least_unscreened_plasma_energy_over_polarisations_eV": 3.62, "polarisation_of_plasmon_and_onset": "none, as they are those of the mean ε", "lowest_plasmon_eV": 14.0, "interband_onset_eV": null, "reflectance_percent": {"450 nm": 36, "550 nm": 48, "633 nm": 50, "650 nm": 51}, "permittivity_at_633_nm": {"ε1": -4.3, "ε2": 9.0}, "interband_ε2": {"0.5 eV": 61, "0.75 eV": 50, "1 eV": 21, "1.25 eV": 16, "1.5 eV": 15, "2 eV": 8.4, "3 eV": 8.3, "5 eV": 5.4}, "plasmonic_quality_−ε1/ε2_at_633_nm": 0.48, "colour_CIELAB": {"L*": 74, "a*": -2, "b*": 13, "C*": 13}, "sunlight_absorbed_by_an_opaque_piece_percent": 46, "daylight_through_a_10_nm_film_percent": 48, "width_of_hyperbolic_range_eV": 0.0, "absorption_of_a_small_sphere_in_water_um2_per_um3": {"400 to 700 nm": 24, "700 to 1350 nm": 9.0}, "mean_interband_ε2_from_800_to_2500_nm": 31}, "structure": {"cell": {"a": 4.151, "c": 11.017}, "sites": [["Ca", "2g", 0, 0.5, 0.2664], ["Mg", "1a", 0, 0, 0], ["Pd", "1c", 0.5, 0.5, 0.5], ["Pd", "1d", 0, 0, 0.5], ["Pd", "2g", 0, 0.5, 0.8548], ["As", "1b", 0.5, 0.5, 0], ["As", "2g", 0, 0.5, 0.6348]], "relaxed_in": "r²SCAN", "starting_structure": "a calculated one from the Alexandria database"}, "ground_state": {"method": "r²SCAN", "program": "dft", "energy_above_hull_meV_per_atom": 64, "magnetic_order": "none"}, "notes_on_the_results": {"notes": ["The free electrons' plasma energy is 3.68 eV (3.6 across c and 3.8 along c). The mean ε₁ first rises through zero at 2.37 eV, but with an ε₂ of 7.1 that is too damped to count as a plasmon. The lowest zero that is sharp, or has little loss, is the plasmon at 14.00 eV.", "Up to 8 eV, the mean ε₂ of the transitions between bands has a local peak of 9.1 at 2.8 eV. It is already over 1 at 0.3 eV, the lowest energy that is looked at, so no onset is given. A clear window, in which it stays under 1 just above the plasmon, is looked for only where the plasmon lies under 5 eV.", "At 633 nm, by axis, ε is 1.6 + 8.4i across c and −16 + 10i along c. Depending on the polarisation, it reflects 36% across c and 78% along c, a contrast of 42 points.", "Between 0.5 and 5 eV, a small sphere of it in water absorbs with its most prominent peak at 2.51 eV, where its cross-section for each volume is 38 μm² per μm³ and ε is −3.3 + 3.3i for the polarisation that absorbs most. By 5 eV that cross-section has risen further, to 57. The sphere's plasmon needs ε₁ near −3.5 and a small ε₂.", "From 1.81 eV to 2.71 eV, ε₁ is negative for one polarisation and positive for another, and that is the widest of several such stretches. But to count as hyperbolic it has to be larger in size than ε₂ in both, and no such range is 0.05 eV wide. Within that stretch it comes nearest at 2.56 eV, where ε is 4.5 + 9.0i across c and −2.3 + 3.4i along c."]}, "run_times": {"this_property": ["r²SCAN single point with independent-particle optics (10 atoms, 324 k-points, 162-point k-mesh for the optics, 162 bands, k·p interpolation between the k-points): 1.9 min on 4 vCPUs (AMD EPYC)."]}}